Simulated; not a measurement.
{"material": "monolayer antimonene on Ti₃C₂Cl₂", "family": "contacts to monolayer semiconductors", "design": {"channel": "antimonene", "contact": "Ti3C2Cl2", "face": null}, "system": "monolayer antimonene on Ti₃C₂Cl₂", "channel": "antimonene", "contact": "Ti₃C₂Cl₂", "contact_structure": "chlorine-ended MXene", "contact_face": "(0001)", "method": "One unstrained sheet on a slab of the contact, relaxed in r²SCAN+rVV10 by our DFT code, with 0.1 eV of Gaussian smearing, from a structure that the learned potential PET-MAD had chosen and relaxed. The free sheet's HSE06 band edges, with spin–orbit shifts from r²SCAN in VASP, are placed by the electrostatic potential at the sheet's innermost atoms. The values are the cells' weighted mean.", "check_against_measurements": {"summary": "Against published spectra of 18 monolayers on clean conductors (such as those of Bruix et al.), hole barriers were 0.20 eV off (root mean square, and 0.64 at worst), and the change from one channel to another 0.13 eV off, while three monolayer transistors' electron barriers (Xing et al. and Liu et al.) were 0.16 to 0.63 eV under the calculated ones. The change from one contact to another is much less sure: in those spectra it was 0.23 eV off, no better than predicting no change (0.20), and in devices, mostly of thicker flakes that were calculated as one sheet, it was 0.34 eV off against 0.42, a gain that rests on one laboratory's series, with only 5 of 14 large calculated changes measured at half their size or more. One more measured contact gave no result, as its relaxation didn't settle. A later comparison, with one spectrum each of MoSSe, WSSe, PtTe₂, phosphorene, arsenene and PbI₂ (such as that of Sakano et al.), was worse: their hole barriers were 0.38 eV off (0.73 for phosphorene), and a change of channel 0.41 eV, against 0.73 for predicting none. Beyond those, only the dichalcogenides of Mo and W, PtSe₂, InSe and GaSe were compared. The other properties, the metallic compounds and most of the other contacts weren't.", "properties": {"electron barrier": {"bar": "missed, with an error of 0.23 eV in a change of contact in spectra, against 0.20 for predicting no change, though it met the bar in devices and, over all the spectra, for a change of channel", "least_change_taken_as_resolved": "0.45 eV"}, "hole barrier": {"bar": "missed, with an error of 0.23 eV in a change of contact in spectra, against 0.20 for predicting no change, though it met the bar in devices and, over all the spectra, for a change of channel", "least_change_taken_as_resolved": "0.45 eV"}}, "failed": {"a barrier's change between two contacts, against spectra": "an error in a change of 0.23 eV, against a bar of 0.40 and 0.20 for predicting no change, though it beat that against devices"}}, "limits": "This is an ideal, clean and static contact to an undoped sheet, unlike a metal that is evaporated straight onto one. The free sheet's edges are moved rigidly, which leaves out the contact's screening of the gap and the mixing of their states. Barriers read from transistors can be far lower. Only pure Fe, Co and Ni have spin, and no charge density wave is looked for. The sheet can shift one thin slab's work function by up to about 0.3 eV.", "definitions": "The electron barrier is the sheet's conduction edge less the Fermi level, and the hole barrier the Fermi level less its valence edge. The spacing is between the two facing planes of atoms. The work of separation parts the two without letting either relax.", "free_sheet": {"structure": "buckled honeycomb", "lattice_A": [4.071, 4.071], "ionisation_energy_eV": 4.9, "electron_affinity_eV": 3.431}, "values": {"electron_barrier_eV": 1.164, "hole_barrier_eV": 0.305, "work_function_of_slab_underside_eV": 4.524, "vacuum_level_change_on_adding_sheet_eV": 0.08, "rigid_work_of_separation_J_per_m2": 0.199, "spacing_between_outer_planes_A": 3.652}, "cells": [{"contact_thickness": "1 layer", "contact_strains": [-0.0202, -0.0202], "area_A2": 100.45, "weight": 0.315, "values": {"electron_barrier_eV": 1.046, "hole_barrier_eV": 0.423, "work_function_of_slab_underside_eV": 4.398, "vacuum_level_change_on_adding_sheet_eV": 0.088, "rigid_work_of_separation_J_per_m2": 0.205, "spacing_between_outer_planes_A": 3.649}, "largest_force_eV_per_A": 0.009, "structure_from_learned_potential": {"cell_A": [[-2.035, 10.576, 0.0], [-8.141, -7.051, 0.0], [0.0, 0.0, 27.426]], "symbols": ["Sb", "Sb", "Sb", "Sb", "Sb", "Sb", "Sb", "Sb", "Sb", "Sb", "Sb", "Sb", "Sb", "Sb", "Cl", "Cl", "Cl", "Cl", "Cl", "Cl", "Cl", "Cl", "Cl", "Cl", "Cl", "Cl", "Ti", "Ti", "Ti", "Ti", "Ti", "Ti", "Ti", "Ti", "Ti", "Ti", "Ti", "Ti", "C", "C", "C", "C", "C", "C", "C", "C", "C", "C", "C", "C", "Ti", "Ti", "Ti", "Ti", "Ti", "Ti", "Ti", "Ti", "Ti", "Ti", "Ti", "Ti", "C", "C", "C", "C", "C", "C", "C", "C", "C", "C", "C", "C", "Ti", "Ti", "Ti", "Ti", "Ti", "Ti", "Ti", "Ti", "Ti", "Ti", "Ti", "Ti", "Cl", "Cl", "Cl", "Cl", "Cl", "Cl", "Cl", "Cl", "Cl", "Cl", "Cl", "Cl"], "positions_A": [[-10.158, -3.324, 18.779], [-8.116, -2.162, 20.421], [-12.207, 0.19, 18.777], [-10.16, 1.364, 20.408], [-8.121, 0.182, 18.775], [-6.092, 1.367, 20.418], [-10.158, 3.725, 18.783], [-8.113, 4.9, 20.413], [-4.059, 0.2, 18.773], [-2.022, 1.374, 20.416], [-6.078, 3.717, 18.778], [-4.05, 4.896, 20.426], [-8.118, 7.25, 18.771], [-6.091, 8.428, 20.418], [-0.003, -0.003, 15.122], [-1.018, 5.288, 15.147], [-2.038, 2.342, 15.143], [-3.049, -0.594, 15.141], [-4.073, -3.529, 15.146], [-3.048, 7.639, 15.139], [-4.072, 4.7, 15.147], [-5.092, 1.762, 15.147], [-6.108, -1.175, 15.149], [-7.132, -4.118, 15.141], [-7.133, 4.114, 15.139], [-8.143, 1.182, 15.136], [-8.48, 2.939, 13.411], [-7.463, -2.349, 13.42], [-8.482, -5.287, 13.413], [-1.357, -1.176, 13.412], [-4.41, 6.463, 13.42], [-9.498, 0.001, 13.416], [-2.375, 4.113, 13.421], [-3.392, 1.175, 13.419], [-4.41, -1.763, 13.42], [-5.429, -4.7, 13.418], [-5.428, 3.526, 13.42], [-6.445, 0.588, 13.419], [-9.836, 1.76, 12.354], [-8.82, -3.524, 12.359], [-1.698, 0.587, 12.356], [-2.715, -2.354, 12.358], [-5.766, 5.287, 12.36], [-2.714, 5.873, 12.36], [-3.731, 2.937, 12.361], [-4.748, -0.002, 12.36], [-5.767, -2.938, 12.36], [-6.784, -5.875, 12.355], [-6.781, 2.349, 12.358], [-7.8, -0.589, 12.36], [-0.001, 0.002, 11.069], [-1.018, 5.29, 11.071], [-2.037, 2.353, 11.071], [-3.054, -0.586, 11.07], [-4.071, -3.524, 11.071], [-3.054, 7.638, 11.07], [-4.071, 4.702, 11.072], [-5.088, 1.764, 11.071], [-6.106, -1.174, 11.071], [-7.124, -4.11, 11.07], [-7.123, 4.115, 11.07], [-8.14, 1.176, 11.07], [-8.48, 2.938, 9.782], [-7.463, -2.35, 9.782], [-8.48, -5.288, 9.782], [-1.357, -1.175, 9.782], [-4.41, 6.463, 9.782], [-9.498, 0.0, 9.782], [-2.374, 4.113, 9.782], [-3.392, 1.175, 9.782], [-4.41, -1.763, 9.782], [-5.428, -4.7, 9.782], [-5.428, 3.525, 9.782], [-6.445, 0.588, 9.782], [-9.837, 1.763, 8.718], [-8.82, -3.525, 8.718], [-1.696, 0.588, 8.718], [-2.714, -2.35, 8.718], [-5.767, 5.288, 8.718], [-2.714, 5.875, 8.718], [-3.731, 2.938, 8.718], [-4.749, 0.0, 8.718], [-5.767, -2.938, 8.718], [-6.784, -5.875, 8.718], [-6.784, 2.35, 8.718], [-7.802, -0.588, 8.718], [0.0, 0.0, 7.0], [-1.018, 5.288, 7.0], [-2.035, 2.35, 7.0], [-3.053, -0.588, 7.0], [-4.071, -3.525, 7.0], [-3.053, 7.638, 7.0], [-4.071, 4.7, 7.0], [-5.088, 1.763, 7.0], [-6.106, -1.175, 7.0], [-7.124, -4.113, 7.0], [-7.124, 4.113, 7.0], [-8.141, 1.175, 7.0]]}, "structure_after_dft": {"cell_A": [[-2.035, 10.576, 0.0], [-8.141, -7.051, 0.0], [0.0, 0.0, 27.426]], "symbols": ["Sb", "Sb", "Sb", "Sb", "Sb", "Sb", "Sb", "Sb", "Sb", "Sb", "Sb", "Sb", "Sb", "Sb", "Cl", "Cl", "Cl", "Cl", "Cl", "Cl", "Cl", "Cl", "Cl", "Cl", "Cl", "Cl", "Ti", "Ti", "Ti", "Ti", "Ti", "Ti", "Ti", "Ti", "Ti", "Ti", "Ti", "Ti", "C", "C", "C", "C", "C", "C", "C", "C", "C", "C", "C", "C", "Ti", "Ti", "Ti", "Ti", "Ti", "Ti", "Ti", "Ti", "Ti", "Ti", "Ti", "Ti", "C", "C", "C", "C", "C", "C", "C", "C", "C", "C", "C", "C", "Ti", "Ti", "Ti", "Ti", "Ti", "Ti", "Ti", "Ti", "Ti", "Ti", "Ti", "Ti", "Cl", "Cl", "Cl", "Cl", "Cl", "Cl", "Cl", "Cl", "Cl", "Cl", "Cl", "Cl"], "positions_A": [[-10.163, -3.33, 18.746], [-8.124, -2.17, 20.375], [-12.206, 0.187, 18.753], [-10.167, 1.354, 20.379], [-8.129, 0.18, 18.756], [-6.095, 1.362, 20.377], [-10.161, 3.719, 18.777], [-8.11, 4.897, 20.378], [-4.06, 0.196, 18.749], [-2.032, 1.377, 20.379], [-6.082, 3.71, 18.752], [-4.053, 4.889, 20.378], [-8.12, 7.243, 18.747], [-6.093, 8.423, 20.375], [0.0, -0.002, 15.085], [-1.016, 5.289, 15.113], [-2.035, 2.344, 15.107], [-3.048, -0.591, 15.103], [-4.07, -3.525, 15.113], [-3.047, 7.641, 15.1], [-4.07, 4.701, 15.118], [-5.089, 1.764, 15.113], [-6.106, -1.174, 15.114], [-7.128, -4.116, 15.104], [-7.13, 4.115, 15.101], [-8.141, 1.182, 15.097], [-8.48, 2.938, 13.38], [-7.463, -2.35, 13.39], [-8.481, -5.288, 13.383], [-1.356, -1.175, 13.381], [-4.41, 6.463, 13.39], [-9.497, 0.001, 13.386], [-2.374, 4.113, 13.392], [-3.392, 1.175, 13.388], [-4.41, -1.763, 13.389], [-5.428, -4.7, 13.387], [-5.427, 3.526, 13.391], [-6.444, 0.588, 13.388], [-9.837, 1.762, 12.341], [-8.82, -3.523, 12.346], [-1.697, 0.588, 12.342], [-2.715, -2.352, 12.345], [-5.766, 5.288, 12.348], [-2.714, 5.875, 12.348], [-3.731, 2.938, 12.348], [-4.748, -0.0, 12.347], [-5.767, -2.937, 12.347], [-6.784, -5.874, 12.342], [-6.782, 2.35, 12.345], [-7.801, -0.587, 12.346], [-0.0, 0.0, 11.067], [-1.018, 5.288, 11.071], [-2.036, 2.351, 11.07], [-3.054, -0.588, 11.07], [-4.071, -3.525, 11.071], [-3.053, 7.637, 11.069], [-4.07, 4.7, 11.072], [-5.087, 1.763, 11.071], [-6.106, -1.175, 11.071], [-7.124, -4.112, 11.07], [-7.122, 4.113, 11.069], [-8.14, 1.175, 11.069], [-8.48, 2.938, 9.793], [-7.463, -2.35, 9.793], [-8.48, -5.288, 9.793], [-1.357, -1.175, 9.793], [-4.41, 6.463, 9.793], [-9.498, 0.0, 9.793], [-2.374, 4.113, 9.793], [-3.392, 1.175, 9.793], [-4.41, -1.763, 9.793], [-5.428, -4.7, 9.793], [-5.428, 3.525, 9.793], [-6.445, 0.588, 9.793], [-9.837, 1.763, 8.752], [-8.82, -3.525, 8.752], [-1.696, 0.588, 8.752], [-2.714, -2.35, 8.752], [-5.767, 5.288, 8.752], [-2.714, 5.875, 8.752], [-3.731, 2.938, 8.752], [-4.749, 0.0, 8.752], [-5.767, -2.938, 8.752], [-6.784, -5.875, 8.752], [-6.784, 2.35, 8.752], [-7.802, -0.588, 8.752], [0.0, 0.0, 7.034], [-1.018, 5.288, 7.034], [-2.035, 2.35, 7.034], [-3.053, -0.588, 7.034], [-4.071, -3.525, 7.034], [-3.053, 7.638, 7.034], [-4.071, 4.7, 7.034], [-5.088, 1.763, 7.034], [-6.106, -1.175, 7.034], [-7.124, -4.113, 7.034], [-7.124, 4.113, 7.034], [-8.141, 1.175, 7.034]]}}, {"contact_thickness": "1 layer", "contact_strains": [0.0093, 0.0093], "area_A2": 186.55, "weight": 0.685, "values": {"electron_barrier_eV": 1.219, "hole_barrier_eV": 0.251, "work_function_of_slab_underside_eV": 4.583, "vacuum_level_change_on_adding_sheet_eV": 0.076, "rigid_work_of_separation_J_per_m2": 0.197, "spacing_between_outer_planes_A": 3.653}, "largest_force_eV_per_A": 0.01, "structure_from_learned_potential": {"cell_A": [[-4.071, 14.101, 0.0], [-10.177, -10.576, 0.0], [0.0, 0.0, 27.269]], "symbols": ["Sb", "Sb", "Sb", "Sb", "Sb", "Sb", "Sb", "Sb", "Sb", "Sb", "Sb", "Sb", "Sb", "Sb", "Sb", "Sb", "Sb", "Sb", "Sb", "Sb", "Sb", "Sb", "Sb", "Sb", "Sb", "Sb", "Cl", "Cl", "Cl", "Cl", "Cl", "Cl", "Cl", "Cl", "Cl", "Cl", "Cl", "Cl", "Cl", "Cl", "Cl", "Cl", "Cl", "Cl", "Cl", "Cl", "Cl", "Ti", "Ti", "Ti", "Ti", "Ti", "Ti", "Ti", "Ti", "Ti", "Ti", "Ti", "Ti", "Ti", "Ti", "Ti", "Ti", "Ti", "Ti", "Ti", "Ti", "Ti", "C", "C", "C", "C", "C", "C", "C", "C", "C", "C", "C", "C", "C", "C", "C", "C", "C", "C", "C", "C", "C", "Ti", "Ti", "Ti", "Ti", "Ti", "Ti", "Ti", "Ti", "Ti", "Ti", "Ti", "Ti", "Ti", "Ti", "Ti", "Ti", "Ti", "Ti", "Ti", "Ti", "Ti", "C", "C", "C", "C", "C", "C", "C", "C", "C", "C", "C", "C", "C", "C", "C", "C", "C", "C", "C", "C", "C", "Ti", "Ti", "Ti", "Ti", "Ti", "Ti", "Ti", "Ti", "Ti", "Ti", "Ti", "Ti", "Ti", "Ti", "Ti", "Ti", "Ti", "Ti", "Ti", "Ti", "Ti", "Cl", "Cl", "Cl", "Cl", "Cl", "Cl", "Cl", "Cl", "Cl", "Cl", "Cl", "Cl", "Cl", "Cl", "Cl", "Cl", "Cl", "Cl", "Cl", "Cl", "Cl"], "positions_A": [[-13.469, -0.925, 18.619], [-11.434, 0.239, 20.268], [-15.51, 2.596, 18.621], [-13.476, 3.772, 20.265], [-17.537, 6.123, 18.62], [-15.512, 7.306, 20.268], [-11.444, 2.585, 18.626], [-9.4, 3.765, 20.258], [-13.487, 6.123, 18.624], [-11.446, 7.304, 20.259], [-15.508, 9.652, 18.619], [-13.478, 10.826, 20.269], [-9.404, 6.125, 18.63], [-7.36, 7.306, 20.259], [-11.446, 9.659, 18.622], [-9.406, 10.828, 20.266], [-13.472, 13.169, 18.62], [-11.436, 14.34, 20.267], [-5.317, 6.131, 18.624], [-3.286, 7.306, 20.268], [-7.365, 9.662, 18.625], [-5.323, 10.826, 20.268], [-9.402, 13.174, 18.621], [-7.366, 14.35, 20.264], [-11.426, 16.689, 18.626], [-9.393, 17.877, 20.262], [0.002, 0.004, 14.99], [-1.455, 2.854, 14.993], [-3.202, 0.168, 14.993], [-4.945, -2.524, 14.991], [-6.683, -5.211, 14.98], [-8.426, -7.89, 14.979], [-2.916, 5.703, 14.992], [-4.663, 3.022, 14.989], [-6.404, 0.339, 14.991], [-8.141, -2.35, 14.994], [-9.883, -5.04, 14.993], [-4.372, 8.556, 14.991], [-6.119, 5.87, 14.976], [-7.86, 3.196, 14.974], [-9.6, 0.512, 14.99], [-11.344, -2.182, 14.996], [-5.819, 11.412, 14.992], [-7.565, 8.719, 14.979], [-9.307, 6.042, 14.963], [-11.049, 3.365, 14.975], [-12.798, 0.676, 14.992], [-12.698, 2.52, 13.285], [-10.08, -8.728, 13.287], [-1.648, -0.839, 13.291], [-3.392, -3.526, 13.287], [-9.207, 7.89, 13.277], [-10.952, 5.205, 13.275], [-11.533, -5.875, 13.29], [-3.102, 2.015, 13.29], [-4.846, -0.671, 13.291], [-6.59, -3.357, 13.287], [-8.334, -6.043, 13.284], [-2.812, 7.554, 13.291], [-4.556, 4.868, 13.285], [-6.301, 2.183, 13.285], [-8.045, -0.502, 13.289], [-9.789, -3.189, 13.292], [-4.266, 10.408, 13.29], [-6.01, 7.721, 13.282], [-7.755, 5.036, 13.274], [-9.499, 2.352, 13.28], [-11.244, -0.335, 13.29], [-4.169, 12.253, 12.263], [-1.552, 1.005, 12.264], [-3.295, -1.68, 12.264], [-5.04, -4.364, 12.259], [-6.786, -7.051, 12.254], [-12.602, 4.363, 12.258], [-3.004, 3.859, 12.263], [-4.749, 1.173, 12.263], [-6.494, -1.512, 12.264], [-8.239, -4.197, 12.263], [-9.984, -6.884, 12.262], [-4.457, 6.713, 12.261], [-6.201, 4.026, 12.257], [-7.948, 1.34, 12.26], [-9.693, -1.345, 12.265], [-11.436, -4.03, 12.266], [-5.912, 9.568, 12.261], [-7.656, 6.882, 12.253], [-9.402, 4.194, 12.252], [-11.148, 1.508, 12.261], [-12.891, -1.177, 12.265], [-0.002, 0.001, 10.992], [-1.454, 2.855, 10.993], [-3.198, 0.169, 10.994], [-4.943, -2.516, 10.993], [-6.688, -5.201, 10.99], [-8.434, -7.888, 10.99], [-2.907, 5.708, 10.994], [-4.651, 3.022, 10.992], [-6.397, 0.336, 10.993], [-8.142, -2.349, 10.994], [-9.887, -5.034, 10.994], [-4.36, 8.562, 10.993], [-6.104, 5.876, 10.989], [-7.85, 3.189, 10.989], [-9.596, 0.503, 10.992], [-11.34, -2.182, 10.995], [-5.815, 11.417, 10.993], [-7.559, 8.732, 10.99], [-9.305, 6.045, 10.987], [-11.05, 3.357, 10.989], [-12.794, 0.672, 10.993], [-12.696, 2.518, 9.724], [-10.08, -8.729, 9.724], [-1.648, -0.839, 9.724], [-3.392, -3.525, 9.724], [-9.207, 7.89, 9.724], [-10.952, 5.204, 9.724], [-11.533, -5.875, 9.724], [-3.101, 2.014, 9.724], [-4.846, -0.672, 9.724], [-6.59, -3.357, 9.724], [-8.335, -6.043, 9.724], [-2.811, 7.554, 9.724], [-4.555, 4.868, 9.724], [-6.3, 2.182, 9.724], [-8.044, -0.504, 9.724], [-9.789, -3.19, 9.724], [-4.264, 10.408, 9.724], [-6.009, 7.722, 9.724], [-7.754, 5.036, 9.724], [-9.498, 2.35, 9.724], [-11.243, -0.336, 9.724], [-4.168, 12.254, 8.691], [-1.551, 1.007, 8.691], [-3.295, -1.679, 8.691], [-5.04, -4.365, 8.691], [-6.784, -7.05, 8.691], [-12.6, 4.365, 8.691], [-3.004, 3.861, 8.691], [-4.749, 1.175, 8.691], [-6.494, -1.511, 8.691], [-8.238, -4.197, 8.691], [-9.983, -6.883, 8.691], [-4.458, 6.715, 8.691], [-6.203, 4.029, 8.691], [-7.947, 1.343, 8.691], [-9.692, -1.343, 8.691], [-11.436, -4.029, 8.691], [-5.912, 9.569, 8.691], [-7.657, 6.883, 8.691], [-9.401, 4.197, 8.691], [-11.146, 1.511, 8.691], [-12.89, -1.175, 8.691], [0.0, 0.0, 7.0], [-1.454, 2.854, 7.0], [-3.198, 0.168, 7.0], [-4.943, -2.518, 7.0], [-6.688, -5.204, 7.0], [-8.432, -7.89, 7.0], [-2.908, 5.708, 7.0], [-4.652, 3.022, 7.0], [-6.397, 0.336, 7.0], [-8.141, -2.35, 7.0], [-9.886, -5.036, 7.0], [-4.361, 8.561, 7.0], [-6.106, 5.875, 7.0], [-7.85, 3.19, 7.0], [-9.595, 0.504, 7.0], [-11.34, -2.182, 7.0], [-5.815, 11.415, 7.0], [-7.56, 8.729, 7.0], [-9.304, 6.043, 7.0], [-11.049, 3.357, 7.0], [-12.793, 0.672, 7.0]]}, "structure_after_dft": {"cell_A": [[-4.071, 14.101, 0.0], [-10.177, -10.576, 0.0], [0.0, 0.0, 27.269]], "symbols": ["Sb", "Sb", "Sb", "Sb", "Sb", "Sb", "Sb", "Sb", "Sb", "Sb", "Sb", "Sb", "Sb", "Sb", "Sb", "Sb", "Sb", "Sb", "Sb", "Sb", "Sb", "Sb", "Sb", "Sb", "Sb", "Sb", "Cl", "Cl", "Cl", "Cl", "Cl", "Cl", "Cl", "Cl", "Cl", "Cl", "Cl", "Cl", "Cl", "Cl", "Cl", "Cl", "Cl", "Cl", "Cl", "Cl", "Cl", "Ti", "Ti", "Ti", "Ti", "Ti", "Ti", "Ti", "Ti", "Ti", "Ti", "Ti", "Ti", "Ti", "Ti", "Ti", "Ti", "Ti", "Ti", "Ti", "Ti", "Ti", "C", "C", "C", "C", "C", "C", "C", "C", "C", "C", "C", "C", "C", "C", "C", "C", "C", "C", "C", "C", "C", "Ti", "Ti", "Ti", "Ti", "Ti", "Ti", "Ti", "Ti", "Ti", "Ti", "Ti", "Ti", "Ti", "Ti", "Ti", "Ti", "Ti", "Ti", "Ti", "Ti", "Ti", "C", "C", "C", "C", "C", "C", "C", "C", "C", "C", "C", "C", "C", "C", "C", "C", "C", "C", "C", "C", "C", "Ti", "Ti", "Ti", "Ti", "Ti", "Ti", "Ti", "Ti", "Ti", "Ti", "Ti", "Ti", "Ti", "Ti", "Ti", "Ti", "Ti", "Ti", "Ti", "Ti", "Ti", "Cl", "Cl", "Cl", "Cl", "Cl", "Cl", "Cl", "Cl", "Cl", "Cl", "Cl", "Cl", "Cl", "Cl", "Cl", "Cl", "Cl", "Cl", "Cl", "Cl", "Cl"], "positions_A": [[-13.472, -0.929, 18.597], [-11.438, 0.233, 20.23], [-15.51, 2.595, 18.586], [-13.489, 3.766, 20.231], [-17.546, 6.121, 18.592], [-15.521, 7.3, 20.225], [-11.44, 2.592, 18.624], [-9.405, 3.757, 20.258], [-13.48, 6.121, 18.615], [-11.456, 7.303, 20.251], [-15.512, 9.647, 18.596], [-13.484, 10.822, 20.228], [-9.405, 6.12, 18.654], [-7.359, 7.307, 20.254], [-11.444, 9.646, 18.616], [-9.406, 10.831, 20.23], [-13.475, 13.167, 18.598], [-11.436, 14.329, 20.228], [-5.331, 6.123, 18.626], [-3.287, 7.303, 20.23], [-7.368, 9.649, 18.616], [-5.326, 10.831, 20.223], [-9.405, 13.169, 18.588], [-7.369, 14.344, 20.211], [-11.438, 16.692, 18.628], [-9.392, 17.864, 20.238], [0.006, 0.004, 14.964], [-1.451, 2.855, 14.967], [-3.199, 0.169, 14.973], [-4.942, -2.524, 14.965], [-6.681, -5.211, 14.948], [-8.422, -7.889, 14.948], [-2.912, 5.706, 14.963], [-4.66, 3.025, 14.96], [-6.401, 0.34, 14.964], [-8.139, -2.351, 14.965], [-9.88, -5.038, 14.962], [-4.366, 8.556, 14.96], [-6.114, 5.873, 14.943], [-7.856, 3.197, 14.943], [-9.596, 0.512, 14.959], [-11.34, -2.182, 14.968], [-5.815, 11.411, 14.968], [-7.562, 8.72, 14.947], [-9.303, 6.042, 14.933], [-11.044, 3.366, 14.945], [-12.792, 0.676, 14.964], [-12.696, 2.519, 13.268], [-10.078, -8.729, 13.269], [-1.647, -0.839, 13.275], [-3.392, -3.526, 13.27], [-9.207, 7.889, 13.258], [-10.951, 5.205, 13.257], [-11.533, -5.876, 13.272], [-3.101, 2.015, 13.274], [-4.846, -0.671, 13.275], [-6.59, -3.358, 13.269], [-8.333, -6.043, 13.265], [-2.811, 7.554, 13.272], [-4.556, 4.868, 13.266], [-6.301, 2.183, 13.267], [-8.044, -0.502, 13.271], [-9.788, -3.189, 13.273], [-4.265, 10.408, 13.272], [-6.01, 7.721, 13.263], [-7.754, 5.036, 13.256], [-9.498, 2.352, 13.262], [-11.243, -0.335, 13.272], [-4.169, 12.255, 12.257], [-1.551, 1.007, 12.258], [-3.295, -1.677, 12.259], [-5.039, -4.362, 12.251], [-6.785, -7.049, 12.246], [-12.602, 4.364, 12.251], [-3.003, 3.86, 12.257], [-4.748, 1.174, 12.257], [-6.493, -1.51, 12.257], [-8.238, -4.195, 12.255], [-9.984, -6.882, 12.254], [-4.456, 6.714, 12.253], [-6.201, 4.027, 12.249], [-7.947, 1.342, 12.252], [-9.692, -1.343, 12.258], [-11.436, -4.029, 12.258], [-5.911, 9.57, 12.254], [-7.655, 6.883, 12.245], [-9.402, 4.196, 12.244], [-11.147, 1.51, 12.253], [-12.89, -1.175, 12.258], [-0.001, -0.0, 10.992], [-1.454, 2.854, 10.993], [-3.198, 0.168, 10.994], [-4.942, -2.517, 10.993], [-6.688, -5.202, 10.989], [-8.434, -7.889, 10.989], [-2.906, 5.707, 10.992], [-4.651, 3.02, 10.992], [-6.396, 0.335, 10.993], [-8.141, -2.35, 10.993], [-9.886, -5.035, 10.992], [-4.36, 8.562, 10.992], [-6.104, 5.875, 10.988], [-7.85, 3.188, 10.988], [-9.595, 0.502, 10.991], [-11.339, -2.182, 10.993], [-5.815, 11.416, 10.993], [-7.559, 8.731, 10.989], [-9.304, 6.044, 10.986], [-11.05, 3.356, 10.988], [-12.794, 0.671, 10.992], [-12.696, 2.518, 9.728], [-10.08, -8.729, 9.728], [-1.648, -0.839, 9.728], [-3.392, -3.525, 9.728], [-9.207, 7.89, 9.728], [-10.952, 5.204, 9.728], [-11.533, -5.875, 9.728], [-3.101, 2.014, 9.728], [-4.846, -0.672, 9.728], [-6.59, -3.357, 9.728], [-8.335, -6.043, 9.728], [-2.811, 7.554, 9.728], [-4.555, 4.868, 9.728], [-6.3, 2.182, 9.728], [-8.044, -0.504, 9.728], [-9.789, -3.19, 9.728], [-4.264, 10.408, 9.728], [-6.009, 7.722, 9.728], [-7.754, 5.036, 9.728], [-9.498, 2.35, 9.728], [-11.243, -0.336, 9.728], [-4.168, 12.254, 8.714], [-1.551, 1.007, 8.714], [-3.295, -1.679, 8.714], [-5.04, -4.365, 8.714], [-6.784, -7.05, 8.714], [-12.6, 4.365, 8.714], [-3.004, 3.861, 8.714], [-4.749, 1.175, 8.714], [-6.494, -1.511, 8.714], [-8.238, -4.197, 8.714], [-9.983, -6.883, 8.714], [-4.458, 6.715, 8.714], [-6.203, 4.029, 8.714], [-7.947, 1.343, 8.714], [-9.692, -1.343, 8.714], [-11.436, -4.029, 8.714], [-5.912, 9.569, 8.714], [-7.657, 6.883, 8.714], [-9.401, 4.197, 8.714], [-11.146, 1.511, 8.714], [-12.89, -1.175, 8.714], [0.0, 0.0, 7.024], [-1.454, 2.854, 7.024], [-3.198, 0.168, 7.024], [-4.943, -2.518, 7.024], [-6.688, -5.204, 7.024], [-8.432, -7.89, 7.024], [-2.908, 5.708, 7.024], [-4.652, 3.022, 7.024], [-6.397, 0.336, 7.024], [-8.141, -2.35, 7.024], [-9.886, -5.036, 7.024], [-4.361, 8.561, 7.024], [-6.106, 5.875, 7.024], [-7.85, 3.19, 7.024], [-9.595, 0.504, 7.024], [-11.34, -2.182, 7.024], [-5.815, 11.415, 7.024], [-7.56, 8.729, 7.024], [-9.304, 6.043, 7.024], [-11.049, 3.357, 7.024], [-12.793, 0.672, 7.024]]}}], "run_times": ["starting structure from the learned potential PET-MAD, 2 runs (98 to 173 atoms): 29 to 48 s each on 16 vCPUs (AMD EPYC).", "r²SCAN+rVV10 relaxation in our DFT code, 2 runs (98 to 173 atoms): 138 to 710 s each on 60 vCPUs (AMD EPYC).", "r²SCAN+rVV10 single point in our DFT code, 2 runs (98 to 173 atoms): 102 to 149 s each on 60 vCPUs (AMD EPYC).", "r²SCAN+rVV10 single points on the whole and its two parts in our DFT code, 2 runs (98 to 173 atoms): 72 to 191 s each on 60 vCPUs (AMD EPYC)."]}